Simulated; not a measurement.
{"material": "amorphous Ge₂₃In₉Sb₅Se₆₃", "family": "selector and phase-change alloys", "design": {"base": "Se", "second": "Sb", "second_percent": 5, "third": "Ge", "third_percent": 23, "fourth": "In", "fourth_percent": 9}, "nominal_atomic_percent": {"Ge": 23.0, "In": 9.0, "Sb": 5.0, "Se": 63.0}, "method": "One cell of this glass, which learned potentials quenched from the melt and DFT then relaxed. One cell's values scatter about the glass's. The melts were cooled under a load, which was chosen to bring six trial glasses near their measured densities. So fast a quench leaves more disorder than a real glass has, and the composition may really crystallise or unmix. VASP then calculated the cells in r²SCAN+rVV10 at one k-point, without spin. A cell counts as relaxed if no force is over 0.15 eV/Å. A learned potential proposes how the ions follow a strain or a field, and directions in which it slides are pinned. That can leave one cell's modulus a fifth too high. The moduli are Voigt's averages, an upper bound. Neighbours are counted within 0.4 Å of the sum of their covalent radii but not across four-membered rings, and their means are over the atoms. The mean bond length averages each kind of bond's median. The formation energy is from the elements' crystals and molecules, whose runs had their own cutoff and k-meshes, with no correction. The electrons' responses are plain r²SCAN's. The spectrum is of independent electrons on a finer mesh, with the empty bands raised by HSE06's shift. Tauc's line is fitted where α is 100,000 to 400,000 per cm. The index is at 1550 nm, from that spectrum alone. The index leaves out the defects' absorption, below the Tauc gap or under 0.25 eV in r²SCAN. A nearly gapless cell's index can be a fifth from the others'.", "check_against_measurements": {"summary": "Against measurements on chalcogenide films and glasses, this method's mean error, and its root-mean-square error in a change, were: density 3% low and 4% (32 cases, and 1 with no value); Young's modulus 14% low and 20% (32 cases); index 7% high and 11% (18 cases); dielectric constant κ 4% high and 24% (8 cases, and 2 with no value); Tauc gap 22% low and 29% (27 cases). Over amorphous materials of all sorts, they were 1% high and 2% for 50 bond lengths, and 1% high and 13% for 53 coordination numbers. Between like materials the Tauc gap did no better than predicting no change. There were too few cases to judge dielectric constant κ. No formation energy or thermal conductivity was compared.", "properties": {"density": {"bar": "met", "least_change_taken_as_resolved": "10%"}, "Young's modulus": {"bar": "missed, with an error in a change of 20%, against a bar of 13% and 44% for predicting no change", "least_change_taken_as_resolved": "22%"}, "refractive index": {"bar": "missed, with an error in a change of 11%, against a bar of 3.5% and 22% for predicting no change", "least_change_taken_as_resolved": "13%"}, "mean bond length": {"bar": "missed, with an error in a change of 2.7% among films, against a bar of 2% and 22% for predicting no change", "least_change_taken_as_resolved": "4%"}, "mean coordination number": {"bar": "missed, with an error in a change of 13% (15% among films), against a bar of 10% and 69% for predicting no change", "least_change_taken_as_resolved": "17%"}}, "failed": {"Tauc gap, between like materials": "an error in a change of 29%, against a bar of 9% and 24% for predicting no change"}}, "atoms_in_the_cell": {"Ge": 23, "In": 9, "Sb": 5, "Se": 63}, "density_g_per_cm3": 4.632, "youngs_modulus_gpa": 24.343, "mean_coordination": 2.82, "mean_bond_length_angstrom": 2.494, "formation_energy_ev_per_atom": -0.281, "static_dielectric_constant": 12.123, "refractive_index": 2.697, "tauc_gap_ev": 1.583, "bulk_modulus_gpa": 18.351, "shear_modulus_gpa": 9.517, "electronic_dielectric_constant": 7.112, "hse06_gap_between_levels_at_gamma_ev": 1.308, "failures": [], "structure_from_the_learned_potential": {"cubic_cell_side_angstrom": 14.324, "positions_angstrom": {"Ge": [[3.762, 1.422, 0.714], [1.794, 10.386, 3.727], [7.454, 11.704, 5.124], [12.354, 3.945, 8.734], [8.02, 6.653, 10.082], [2.78, 4.249, 5.161], [3.547, 7.208, 4.582], [11.892, 2.905, 2.606], [11.86, 6.575, 3.581], [6.956, 7.996, 12.729], [6.89, 7.971, 5.08], [11.91, 9.667, 13.28], [13.297, 11.104, 5.843], [14.147, 7.959, 12.157], [9.917, 6.106, 6.901], [3.337, 12.558, 9.31], [14.118, 1.37, 0.489], [7.618, 0.241, 6.434], [9.795, 11.922, 10.966], [6.233, 13.186, 1.04], [2.06, 12.559, 6.454], [12.779, 10.229, 2.431], [9.321, 4.361, 2.114]], "In": [[5.328, 9.423, 1.288], [8.926, 9.633, 2.427], [7.102, 1.741, 3.071], [8.557, 2.02, 14.183], [7.253, 0.06, 10.429], [13.555, 2.326, 11.339], [3.361, 1.15, 11.423], [1.265, 3.291, 8.469], [4.075, 11.52, 12.376]], "Sb": [[6.276, 3.735, 11.336], [1.764, 4.56, 1.875], [10.73, 12.995, 8.009], [14.064, 10.627, 9.772], [3.524, 7.146, 11.582]], "Se": [[6.83, 2.277, 5.579], [2.282, 10.77, 8.082], [11.706, 13.23, 10.435], [10.444, 3.821, 7.332], [3.466, 3.246, 7.151], [4.942, 7.178, 13.798], [8.317, 13.057, 12.393], [6.899, 4.827, 9.09], [6.485, 11.45, 2.965], [7.79, 5.856, 5.811], [3.851, 11.503, 0.576], [13.224, 4.608, 3.634], [6.546, 8.511, 10.438], [8.401, 9.641, 5.857], [9.829, 6.642, 2.338], [1.445, 6.517, 13.029], [8.832, 11.454, 8.838], [5.518, 12.107, 10.197], [8.627, 0.167, 1.636], [2.906, 8.541, 2.647], [1.805, 0.114, 0.34], [3.802, 3.737, 0.427], [7.112, 3.873, 1.369], [4.805, 0.414, 2.611], [5.309, 1.783, 9.716], [8.468, 6.177, 12.413], [1.773, 2.678, 3.686], [3.115, 14.298, 7.71], [13.415, 7.949, 2.401], [5.967, 12.843, 6.582], [11.302, 11.07, 0.741], [12.0, 4.357, 11.026], [13.367, 1.705, 8.691], [8.54, 2.481, 11.653], [12.823, 0.542, 13.035], [1.551, 6.294, 5.463], [11.569, 7.427, 5.771], [7.484, 9.861, 14.02], [12.979, 0.832, 2.54], [12.149, 7.309, 13.256], [14.062, 5.246, 7.805], [11.53, 11.018, 4.279], [2.843, 9.567, 11.139], [2.089, 13.158, 11.27], [9.923, 2.996, 3.955], [4.625, 5.192, 3.966], [10.852, 3.515, 0.446], [9.95, 7.385, 8.919], [3.321, 12.006, 4.528], [12.208, 10.4, 7.828], [14.175, 10.28, 12.807], [8.832, 0.829, 8.419], [9.182, 13.377, 5.055], [4.818, 8.469, 6.13], [1.777, 3.181, 11.114], [14.177, 13.292, 6.019], [10.333, 9.712, 11.546], [0.447, 11.449, 2.103], [0.597, 9.41, 5.545], [0.002, 3.675, 0.15], [6.638, 7.601, 2.74], [5.193, 0.778, 13.262], [13.979, 8.063, 9.777]]}}, "structure_relaxed_by_dft": {"cubic_cell_side_angstrom": 14.376, "positions_angstrom": {"Ge": [[3.835, 1.691, 0.967], [1.936, 10.634, 3.42], [7.39, 11.76, 5.028], [12.379, 3.894, 8.768], [8.118, 6.482, 10.151], [2.803, 4.487, 5.393], [3.575, 7.448, 4.669], [12.232, 3.152, 2.378], [12.006, 6.552, 3.651], [7.151, 7.773, 12.894], [6.942, 8.077, 5.238], [12.154, 9.605, 13.279], [13.453, 11.43, 5.741], [14.347, 7.91, 12.003], [9.938, 6.096, 6.925], [3.007, 12.743, 9.31], [14.224, 1.344, 0.634], [7.417, 0.212, 6.432], [9.658, 11.926, 11.041], [6.187, 13.509, 1.225], [2.199, 12.489, 6.195], [12.864, 10.238, 2.392], [9.491, 4.349, 1.748]], "In": [[5.564, 9.453, 1.346], [9.257, 9.231, 2.66], [7.453, 2.113, 3.221], [8.315, 2.054, 14.142], [6.939, 14.262, 10.502], [13.495, 2.21, 11.406], [3.188, 1.064, 11.831], [1.293, 3.124, 8.61], [4.084, 11.195, 12.158]], "Sb": [[6.191, 3.612, 11.366], [1.463, 4.706, 2.207], [10.582, 13.108, 8.066], [13.916, 10.792, 9.846], [3.751, 6.861, 11.745]], "Se": [[6.725, 2.311, 5.739], [1.825, 10.838, 8.463], [11.328, 13.543, 10.545], [10.544, 3.807, 7.224], [3.531, 3.466, 7.365], [5.12, 7.101, 14.005], [7.922, 12.711, 12.414], [6.904, 4.737, 9.118], [6.942, 11.504, 2.727], [7.71, 5.937, 6.057], [4.023, 11.337, 0.303], [13.362, 4.711, 4.144], [6.737, 8.393, 10.62], [8.481, 9.796, 5.856], [10.436, 6.532, 1.806], [1.469, 6.339, 12.911], [8.851, 11.346, 8.874], [5.272, 12.069, 9.918], [8.503, 0.24, 1.615], [3.058, 8.606, 2.588], [1.993, 0.323, 0.286], [3.604, 3.982, 0.718], [7.139, 4.042, 1.288], [4.966, 0.782, 2.85], [5.013, 1.711, 9.897], [8.599, 5.924, 12.445], [1.746, 2.843, 4.015], [2.954, 0.127, 7.793], [13.586, 7.993, 2.56], [5.768, 12.855, 6.366], [11.293, 10.852, 0.693], [11.847, 4.187, 11.047], [13.366, 1.637, 8.724], [8.325, 2.151, 11.555], [13.04, 0.407, 13.187], [1.603, 6.566, 5.64], [11.31, 7.615, 5.677], [7.91, 9.479, 14.275], [13.281, 0.88, 2.705], [12.352, 7.244, 13.155], [14.181, 5.208, 8.052], [11.633, 11.117, 4.206], [3.057, 9.154, 10.902], [2.057, 13.098, 11.478], [9.864, 3.291, 3.806], [4.658, 5.398, 4.163], [10.59, 3.323, 14.306], [10.072, 7.232, 9.015], [3.339, 12.396, 3.792], [12.278, 10.643, 7.679], [0.091, 10.135, 12.895], [8.522, 0.684, 8.492], [9.087, 13.46, 5.101], [4.866, 8.789, 6.152], [1.653, 3.101, 11.287], [14.321, 13.564, 5.877], [10.647, 9.801, 11.453], [0.402, 11.462, 1.826], [0.812, 9.817, 5.393], [14.234, 3.714, 0.368], [6.8, 7.589, 2.926], [5.242, 1.086, 13.503], [13.974, 8.189, 9.669]]}}, "run_times": ["melt and quench on a learned NEP in LAMMPS, and an anneal on PET-MAD-S 1.6, 6 runs (100 atoms): 748 to 1,102 s each on 4 vCPUs (AMD EPYC, Intel Xeon).", "r²SCAN+rVV10 relaxation in VASP, 6 runs (100 atoms): 547 to 1,148 s each on 16 vCPUs (AMD EPYC, Intel Xeon).", "r²SCAN response to a field in VASP, 4 runs (100 atoms): 928 to 2,407 s each on 16 vCPUs (AMD EPYC, Intel Xeon).", "r²SCAN+rVV10 force constants in VASP, 4 runs (100 atoms): 477 to 868 s each on 16 vCPUs (AMD EPYC).", "r²SCAN+rVV10 elastic constants in VASP, 6 runs (100 atoms): 812 to 1,132 s each on 16 vCPUs (AMD EPYC, Intel Xeon).", "HSE06 levels in VASP, 4 runs (100 atoms): 239 to 327 s each on 16 vCPUs (AMD EPYC, Intel Xeon).", "r²SCAN optical spectrum in VASP, 4 runs (100 atoms): 612 to 1,001 s each on 16 vCPUs (AMD EPYC, Intel Xeon)."]}